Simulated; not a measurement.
{"formula": "SrCa5S6", "space_group": "C2/m", "property": "point defect", "of": {"defect": "Sr vacancy"}, "method": {"name": "r²SCAN supercell at one k-point, searched from several starting structures in PBEsol, corrected for its size, and set against HSE06's band edges", "program": "VASP 6.6.1, with our DFT code for the band edges and the permittivity, and pydefect 0.10.1 for the correction", "known_error": "This sort of defect wasn't checked systematically, but donors' levels deeper than 0.1 eV were 0.4 eV from measured ones on average, and anion vacancies' 0.6 eV, and localised holes were up to 0.8 eV too deep; formation energies were 0.5 eV off for Schottky and Frenkel pairs, nearly all in halides, and a like calculation of neutral oxygen vacancies was 0.8 eV off."}, "notes": ["At a charge of 0 or above, the vacancy's holes can bond the anions around it in many ways. So further starting structures brought those anions together, or moved one towards the empty site. The most promising new structures, if any, were also relaxed in r²SCAN, and count where it finds them clearly lower. A still lower one isn't ruled out.", "The remaining notes are on the crystal's structure and ground state.", "The gap in r²SCAN is typically 20 to 30% too narrow, by our tests."], "caution": "Some of these results are doubtful; see the notes after them.", "structure": {"cell": {"a": 7.053, "b": 12.215, "c": 7.05, "beta": 109.49}, "sites": [["Sr", "2a", 0, 0, 0], ["Ca", "2d", 0, 0.5, 0.5], ["Ca", "4g", 0, 0.3331, 0], ["Ca", "4h", 0, 0.1664, 0.5], ["S", "4i", 0.2561, 0, 0.7447], ["S", "8j", 0.2446, 0.3294, 0.746]], "relaxed_in": "r²SCAN", "starting_structure": "a calculated one from the Alexandria database"}, "values": {"host_band_gap_eV": 3.42, "stable_charges": [2, -1, -2], "transition_levels": [{"charges": "+2/-1", "above_valence_band_eV": 0.63, "below_conduction_band_eV": 2.79}, {"charges": "-1/-2", "above_valence_band_eV": 0.93, "below_conduction_band_eV": 2.49, "kind": "hole localised at the defect"}], "formation_energy_with_fermi_level_at_valence_band_top_eV": {"+4": 1.83, "+3": 1.81, "+2": 1.64, "+1": 2.61, "0": 3.28, "-1": 3.53, "-2": 4.46}, "formation_energy_with_fermi_level_in_mid_gap_eV": 1.04, "growth_for_these_energies": {"favours_the_defect": "most", "chemical_potentials_from_elements_at_0_K_eV": {"Sr": -4.93}, "in_equilibrium_with": ["the phases into which the crystal would decompose, in its place", "elemental S", "solid SrS from the Materials Project"]}, "opposite_growth": {"chemical_potentials_from_elements_at_0_K_eV": {"Sr": -0.01}, "in_equilibrium_with": ["the phases into which the crystal would decompose, in its place", "elemental Ca", "solid CaS from the Materials Project", "solid SrS from the Materials Project"], "adds_to_formation_energy_eV": 4.92}, "unpaired_electrons": {"+2": 0, "-1": 1, "-2": 0}, "capture_of_a_carrier": {"charge_before": 2, "captures": "electron", "zero_phonon_line_eV": 2.45, "relaxation_energy_eV": 1.49, "mean_phonon_energy_meV": 24, "huang_rhys_factor": 61.2, "classical_barrier_to_nonradiative_capture_eV": 0.15, "emission_peak_if_radiative_eV": 0.96, "emission_width_at_300_K_eV": 0.68}}, "ground_state": {"method": "r²SCAN", "program": "our DFT code", "energy_above_hull_meV_per_atom": 10, "magnetic_order": "none"}, "notes_on_the_results": {"notes": ["Charges from +4 to −2 were calculated, in a supercell of 48 atoms whose images lie 10.8 Å apart. There, at one mean-value k-point, away from Γ, VASP relaxed 38 defect structures with PBEsol, and then, with r²SCAN, the best at each charge that the defect held. A relaxation stops, often at its first step in the second functional, once it is predicted to gain under 4 meV more in the first or 8 meV in the second, and that gain is counted. One that runs out of steps may have up to 50 meV left. The size correction (after Kumagai and Oba) uses a static permittivity of 11.0.", "Aligned by the mean electrostatic potential, HSE06's valence-band top lies 0.40 eV below r²SCAN's, and its conduction-band bottom 0.20 eV above r²SCAN's, whose gap is 2.82 eV with the supercell's settings. Unless it is said below, a deep level stays put while those edges move, so its depth changes by that edge's shift.", "The level (+2/−1) takes more than one electron at once (negative U), and there the charge +1 lies 0.34 eV higher and 0 lies 0.37 eV higher. At the level (−1/−2) the hole is localised on a single S (one with 5 Ca neighbours). Its energy is taken from the orbital that it empties, in the distorted cell with that orbital filled, since r²SCAN would spread it out, and moves with the valence-band top from r²SCAN to HSE06.", "At a charge of −2, its 6 nearest S (at first 2.94 Å away) move about 0.05 Å outwards. At a charge of +2, one S atom nearby moves 2.5 Å, into the empty site, and then has 2 S at 2.11 Å. At a charge of −1 the defect has the localised hole. 70% of its orbital is on one S. The S's 5 bonds to Ca, of 2.76 to 2.83 Å, lengthen by between 0.10 and 0.22 Å.", "At a charge of +4 it or the atoms near it can rearrange, but the best such structure that was found misses being stable by 0.19 eV where it comes nearest: one S atom nearby moves 3.3 Å, into the empty site, and then has 3 S at 2.08 to 2.12 Å.", "These energies put the crystal 10 meV per atom above its competing phases of other formulas, which is within the functional's error, so it is taken as level with them, which narrows the chemical potentials' range or fixes them.", "At a charge of +2 the defect can capture an electron from the conduction-band bottom, which frees 2.45 eV. The atoms then move, by 4.8 amu^½ Å in mass-weighted distance, and give 1.49 eV to phonons, so the emission peaks at 0.96 eV. Of that relaxation, 0.24 eV is the correction for the cell's size, mostly for the ions' polarisation beyond it. The motion and its forces are only those within the cell. By the forces that set off that motion, the phonons' mean energy is 24 meV, and so the Huang–Rhys factor is 61. That makes the band 0.45 eV wide at half its height in the cold, and 0.68 eV at 300 K. The two states' parabolas cross 0.15 eV up, which is the classical barrier to capture without light. Any error in HSE06's gap passes into these energies. This capture is at the level (+2/+1), 0.97 eV above the valence-band top and 2.45 eV below the conduction-band bottom. That isn't among the levels above, since the state at a charge of +1 misses being stable by 0.34 eV where it comes nearest. In that state, with one unpaired electron and 77% of the atoms' spin on two S, one S atom nearby moves 2.2 Å towards the site, and then has 1 S at 2.06 Å. Stiff modes rule the phonons' mean energy, so the Huang–Rhys factor is a lower bound. In our tests in GaN, this method's emission peaks were 0.15 to 0.9 eV too low.", "With the Fermi level less than 1.19 eV below the conduction-band bottom its energy is below zero, so it would form until it had pushed the Fermi level back.", "The size correction reaches 1.9 eV, so the energy at a charge of +4 is less sure. Only the nearest neighbours are listed, so longer bonds may be left out. HSE06 often makes so wide a gap too narrow, by a few tenths of an eV or, in the widest, by over 2 eV, so levels may lie further from one edge or both than is given, and one just inside the true gap may be missed. The edges' error also passes into the formation energies of charged states, and of those with a shallow or localised carrier."]}, "run_times": {"this_property": ["Our DFT code, r²SCAN single point (12 atoms, 36 k-points): 7 s on 4 vCPUs (AMD EPYC).", "Our DFT code, HSE06 single point with band energies (12 atoms, 36 k-points, bands at 1 k-point): 30 s on 16 vCPUs (AMD EPYC).", "Our DFT code, r²SCAN single point with band energies (12 atoms, 4×4×4 k-mesh, bands at 4 k-points): 8 s on 4 vCPUs (AMD EPYC).", "Our DFT code, r²SCAN DFPT Γ-point phonons, permittivity and Born charges with their ground state (12 atoms, 36 k-points, further k-points of its own for the field's response): 26 s on 16 vCPUs (AMD EPYC).", "pydefect, finite-size charge corrections, 42 runs: 2 to 4 s each on 4 vCPUs, summing to 1.7 min.", "Its runs, timed or not, include those on the perfect crystal, and any on an element, but not those behind its hull of competing phases."]}}